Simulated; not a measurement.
{"reaction": "[MoO₄]²⁻ + C₂H₅NO₂ ⇌ [MoO₃(C₂H₃NO₂)]²⁻ + H₂O", "what": "Exchange of hydroxide, oxide or water for C₂H₅NO₂, to give Mo(VI) with 1 × acetohydroxamate, at a net charge of −2", "ligand": {"name": "acetohydroxamate", "as_a_neutral_molecule": "C₂H₅NO₂", "SMILES_without_its_movable_protons,_and_with_its_donors_numbered": "CC(=[O:1])[N-:3][O-:2]"}, "about": "An equilibrium in water at 25 °C and infinite dilution, of the sort that decides what wet etches, cleans and polishes dissolve and keep in solution. A complex here has one central atom, and is given in its lowest form found, with whatever number of bound waters that has. Ions and ligands are crossed to fill series, so many of these species would really precipitate, polymerise or react further, or form too slowly to be seen, and none of that is considered.", "series": ["Exchange of hydroxide, oxide or water for C₂H₅NO₂, to give M(VI) with 1 × acetohydroxamate, at a net charge of −2", "Exchange of hydroxide, oxide or water for L, with a charge of 0, to give Mo(VI) with 1 × L, at a net charge of −2", "Exchange of hydroxide, oxide or water for C₂H₅NO₂, to give Mo(VI) with n × acetohydroxamate, at a net charge of −2", "Exchange of hydroxide, oxide or water for C₂H₅NO₂, to give Mo(VI) with 1 × acetohydroxamate, at a net charge of q"], "method": {"solvent": "There are two models of the water, both inside a continuum. The fuller one gives each solute 12 explicit outer waters, beyond any that are bound to its centre. The other has no outer waters. The continuum has no hydrogen bonds, and hydrates small or highly charged ions too weakly, so without outer waters a reaction that neutralises charge is often too favourable by many powers of ten.", "structures": "The learned potential OrbMol-v2, with a cheap continuum and corrections from DFT, searched the number of bound waters, the donors, the protons' places, the shape and the conformation. The lowest forms were then relaxed in B3LYP-D4 by PySCF, in C-PCM water with SMD's radii, with def2-SVP on H to F, def2-TZVP on heavier atoms (less the main groups' f functions), and diffuse functions on N, chalcogens and halogens. They were ranked by their free energy in ωB97M-V, the main method, less 8 kJ/mol for each bound water, which is our estimate of its gain from outer waters. The lowest was given outer waters, as were any close second and any likely form with one or two more bound waters, which may last only among outer ones. The lowest of those was then taken, by that method and the potential's vibrations, or by DFT's own where those were in doubt. It's used in every method. The model with no outer waters uses the form from which that cluster was begun, which needn't be its own lowest. Except under its clusters, a species is described below as it is with no outer waters.", "outer_waters": "The learned potential searched about 250 arrangements of the outer waters on that form, and B3LYP-D4 relaxed the whole of the likeliest cluster in which the solute keeps its protons and ligands. Its vibrations are from one-sided differences of DFT's forces, less the potential's estimate of their anharmonic error. A solute X has the chemical potential of X(H₂O)₁₂, less that of (H₂O)₁₂ at a twelfth of the liquid's concentration. One minimum so stands for the liquid's many arrangements. Bound waters may come off as it relaxes, which leaves more than 12 outer ones, and those further ones are subtracted at water's own chemical potential. The solute's conformation isn't searched again among the waters, so it may keep an inner hydrogen bond that they would really open. A free ligand, or an ion with only water's ligands, usually has the mean of two or three independent searches. Any CCSD(T) value with outer waters is ωB97M-V's, plus what CCSD(T) changes in the reaction without them, in which each proton is for this counted as H₃O⁺ less H₂O. There is none if a species has another form among the waters.", "free_energies": "All methods share the terms for nuclear motion: a rigid rotor with B3LYP-D4's unscaled harmonic vibrations, from differences of its forces, with Grimme's free-rotor entropy for modes under about 100 cm⁻¹. Small imaginary wavenumbers, which waters' nearly free turns often give, count as real. The terms include the spin's multiplicity and the symmetry number, which for a complex and its clusters is that of its donors on the nearest ideal polyhedron, halved if it's chiral and its ligand isn't. A linear complex has the whole molecule's, if that is larger. Other forms, conformers and orbital degeneracy aren't counted. Solutes are at 1 mol/L, and water is the pure liquid.", "stand_ins": "So it searched again, with a closed-shell element standing in for the centre, for the forms and outer waters of [MoO₄]²⁻, and for the forms and outer waters of [MoO₃(C₂H₃NO₂)]²⁻. DFT relaxed both results with the real element, and the second was taken if it was clearly lower or a new form.", "energies": "Final energies are single points by PySCF, in the def2-TZVPD basis with density fitting, in SMD's continuum of water at 25 °C, with SMD18's radii for Br and I and at least 2 Å for each metal. Elements past Kr have def2's scalar-relativistic core potentials, and there is no other relativity, no spin–orbit coupling and no counterpoise correction. The second continuum is C-PCM, with 1.2 times the van der Waals radii (1.32 Å for H, and at least 2.4 Å for metals) and no surface tensions. The values in a vacuum are on the same structures. There most ions with two or more negative charges don't bind their last electrons, which only the basis holds in. CCSD(T) is a composite estimate of its basis limit in a vacuum, with ωB97M-V's solvation energy added: Hartree–Fock in quadruple zeta, MP2's correlation extrapolated from triple and quadruple zeta (both by PySCF), and Psi4's DLPNO-CCSD(T) less its local MP2 in triple zeta, with its normal cut-offs, but for a tight one on pairs and looser ones on triples. The bases are jun-cc-pV(n+d)Z for H, B to F and Al to Cl, cc-pwCVnZ for the d block, and aug-cc-pwCVnZ less its highest diffuse shell for the heavier p block, with core potentials from Cu on. The d block's outer cores and the heavier p block's d shells are correlated, and other cores are frozen. On 14 small reactions of ours, the local approximation was 0.014 eV (0.6% of their mean size) from canonical CCSD(T) on average, and at most 0.04 eV (3%), and bound every complex a little too weakly. The local approximation can err more for a metal's oxo ions than for other species. On seven such reactions it was within 0.04 eV of canonical CCSD(T) for four, and off by 1.0, 2.2 and 2.3 powers of ten for the rest, the last being for HMnO₄'s pKa with no outer waters, which it puts at −2.0 against the canonical −4.3 (about 50% off).", "water": "With outer waters, a water molecule's chemical potential is the step from (H₂O)₁₂ to (H₂O)₁₃, by the means of about 16 searches of each. Without them, it's that of one molecule in the continuum, at 55.34 mol/L.", "properties": "Charges, spins and Wiberg's bond orders are of ωB97M-V's orbitals in SMD, in intrinsic atomic orbitals that are built on the free atoms' Hartree–Fock orbitals. The frontier levels are that calculation's too, where the lowest empty one is often a diffuse state, and the dipole is about the centre of mass.", "tests": "Of 464 species that were searched again with twice the starts, 13 came out over 14 kJ/mol lower with outer waters, which is 2.5 powers of ten in a constant, and 13 as much higher. The largest fall was 25 kJ/mol. Of 925 searches of outer waters on ions that had several, 1 ended over 25 kJ/mol above their middle one, or the lower of two. Such a stray is left out, but wouldn't be noticed in a complex with a ligand, which nearly always has only one. In 189 reactions with no outer waters, ωB97M-V/def2-QZVPPD was 2.9 kJ/mol from the main method on average (4.2% of their free energies' mean size). In 189 reactions with no outer waters, ωB97M-V by Psi4 was 0.9 kJ/mol from the main method on average (1.3% of their free energies' mean size).", "runs": "The runs below include those on rival forms, whose warnings needn't apply to the forms that are used."}, "results": [{"model": "with 12 outer waters", "equation": "[MoO₄]²⁻ + C₂H₅NO₂ ⇌ [MoO₃(C₂H₃NO₂)]²⁻ + H₂O", "known_error": "We found too few measured constants of this sort to check it. As a rough guide, this is the check of our binding constants. Against 553 binding constants that were measured, or follow from measured constants, ωB97M-V's values with 12 outer waters were 2.5 powers of ten off on average (50% of their mean size), with a mean error of +1.8.", "scatter": "Independent searches of one solute's outer waters scatter by about 6 kJ/mol, which here is a standard deviation of about 1.3 in the value.", "log₁₀ K of exchange": {"ωB97M-V": -2.2, "PBE0-D3(BJ)": -3.8, "r²SCAN-D4": -2.1}}, {"model": "with no outer waters", "equation": "[MoO₄]²⁻ + C₂H₅NO₂ ⇌ [MoO₃(C₂H₃NO₂)]²⁻ + H₂O", "known_error": "We found too few measured constants of this sort to check it. As a rough guide, this is the check of our binding constants. Against 553 binding constants that were measured, or follow from measured constants, ωB97M-V's values with no outer waters were 9.3 powers of ten off on average (185% of their mean size), with a mean error of +9.3.", "log₁₀ K of exchange": {"ωB97M-V": 0.3, "PBE0-D3(BJ)": -0.6, "r²SCAN-D4": 1.1, "LC-ωPBE-D3(BJ)": -1.0}, "in_another_continuum": {"ωB97M-V in C-PCM": 1.8}}], "free_energy's_parts_kJ_per_mol": {"ωB97M-V energy in a vacuum": -92.1, "ωB97M-V SMD solvation": 78.4, "B3LYP-D4 nuclear motion, with spin and symmetry": 12.0, "total with no outer waters": -1.8, "ωB97M-V change to the model with outer waters": 14.1, "total with 12 outer waters": 12.3}, "species": [{"species": "[MoO₄]²⁻", "spin": "singlet", "coordination_number": 4, "shape": "tetrahedral", "bonds_to_the_centre": [{"donor": "O", "B3LYP-D4_lengths_Å": [1.773, 1.773, 1.773, 1.774], "ωB97M-V_bond_orders": [1.31, 1.31, 1.31, 1.31]}], "ωB97M-V_charges_e": {"Mo": 1.81, "O, on average": -0.95}, "ωB97M-V_levels_eV": {"highest filled": -9.638, "lowest empty": 1.028}, "ωB97M-V_dipole_D": 0.01, "ωB97M-V_SMD_solvation_energy_kJ_per_mol": -935.3, "CCSD_T1_diagnostic": 0.0265, "B3LYP-D4_zero_point_energy_kJ_per_mol": 28.4, "B3LYP-D4_symmetric_stretch_of_the_bonds_to_the_centre_cm⁻¹": 895, "symmetry_number": 12, "searched": {"relaxations by the learned potential": 528, "constitutions ranked by DFT": 19, "forms that DFT began to relax": 13}, "its_clusters_with_outer_waters": [{"hydrogen_bonds_given_to_the_outer_waters": 0, "hydrogen_bonds_taken_from_them": 9, "ωB97M-V_charge_on_them_e": -0.6, "B3LYP-D4_bonds_to_the_centre_Å": {"O": [1.754, 1.773, 1.779, 1.782]}, "ωB97M-V_chemical_potential_less_that_with_no_outer_waters_kJ_per_mol": -24.2}, {"hydrogen_bonds_given_to_the_outer_waters": 0, "hydrogen_bonds_taken_from_them": 8, "ωB97M-V_charge_on_them_e": -0.53, "B3LYP-D4_bonds_to_the_centre_Å": {"O": [1.768, 1.772, 1.774, 1.775]}, "ωB97M-V_chemical_potential_less_that_with_no_outer_waters_kJ_per_mol": -25.8}, {"hydrogen_bonds_given_to_the_outer_waters": 0, "hydrogen_bonds_taken_from_them": 9, "ωB97M-V_charge_on_them_e": -0.59, "B3LYP-D4_bonds_to_the_centre_Å": {"O": [1.753, 1.766, 1.784, 1.785]}, "ωB97M-V_chemical_potential_less_that_with_no_outer_waters_kJ_per_mol": -27.0}]}, {"species": "C₂H₅NO₂", "spin": "singlet", "the_ligands'_movable_protons_are_on": {"amide N": 1, "O on N": 1}, "most_positive_proton": {"on": "O", "ωB97M-V_charge_e": 0.414, "B3LYP-D4_bond_length_Å": 0.982}, "ωB97M-V_most_negative_donor's_charge_e": -0.68, "ωB97M-V_levels_eV": {"highest filled": -9.437, "lowest empty": 1.103}, "ωB97M-V_dipole_D": 4.94, "ωB97M-V_SMD_solvation_energy_kJ_per_mol": -39.8, "CCSD_T1_diagnostic": 0.0153, "B3LYP-D4_zero_point_energy_kJ_per_mol": 201.1, "symmetry_number": 1, "searched": {"relaxations by the learned potential": 132, "constitutions ranked by DFT": 3, "forms that DFT began to relax": 4}, "its_clusters_with_outer_waters": [{"hydrogen_bonds_given_to_the_outer_waters": 2, "hydrogen_bonds_taken_from_them": 3, "ωB97M-V_charge_on_them_e": -0.04, "ωB97M-V_chemical_potential_less_that_with_no_outer_waters_kJ_per_mol": 6.0}, {"hydrogen_bonds_given_to_the_outer_waters": 2, "hydrogen_bonds_taken_from_them": 3, "ωB97M-V_charge_on_them_e": 0.0, "ωB97M-V_chemical_potential_less_that_with_no_outer_waters_kJ_per_mol": 9.5}, {"hydrogen_bonds_given_to_the_outer_waters": 2, "hydrogen_bonds_taken_from_them": 3, "ωB97M-V_charge_on_them_e": -0.02, "ωB97M-V_chemical_potential_less_that_with_no_outer_waters_kJ_per_mol": 3.8}]}, {"species": "[MoO₃(C₂H₃NO₂)]²⁻", "spin": "singlet", "coordination_number": 5, "shape": "distorted trigonal bipyramidal", "opposite_each_other": ["O and carbonyl O of C₂H₃NO₂"], "bonds_to_the_centre": [{"donor": "O on N of C₂H₃NO₂", "B3LYP-D4_lengths_Å": [2.025], "ωB97M-V_bond_orders": [0.58]}, {"donor": "carbonyl O of C₂H₃NO₂", "B3LYP-D4_lengths_Å": [2.176], "ωB97M-V_bond_orders": [0.35]}, {"donor": "O", "B3LYP-D4_lengths_Å": [1.754, 1.755, 1.757], "ωB97M-V_bond_orders": [1.42, 1.42, 1.44]}], "ωB97M-V_charges_e": {"Mo": 1.8, "C₂H₃NO₂": -1.25, "O, on average": -0.85}, "ωB97M-V_levels_eV": {"highest filled": -8.142, "lowest empty": 1.038}, "ωB97M-V_dipole_D": 6.85, "ωB97M-V_SMD_solvation_energy_kJ_per_mol": -866.0, "CCSD_T1_diagnostic": 0.0245, "B3LYP-D4_zero_point_energy_kJ_per_mol": 167.6, "symmetry_number": 1, "searched": {"relaxations by the learned potential": 352, "constitutions ranked by DFT": 64, "forms that DFT began to relax": 18}, "B3LYP-D4_harmonic_wavenumbers_cm⁻¹": "42 90 167 170 224 251 282 314 330 332 384 480 563 631 688 802 814 900 943 1014 1037 1041 1349 1416 1423 1424 1621 3033 3107 3148", "B3LYP-D4_atoms_Å": "Mo 0.000 0.000 0.000; C 0.589 -1.431 -4.143; C 0.460 -1.272 -2.658; O 0.153 -0.100 -2.168; N 0.648 -2.288 -1.869; O 0.471 -1.896 -0.533; H -0.359 -1.159 -4.634; H 1.367 -0.752 -4.527; H 0.849 -2.465 -4.409; O 0.010 -0.611 1.647; O 1.210 1.269 -0.005; O -1.603 0.686 -0.199", "its_clusters_with_outer_waters": [{"hydrogen_bonds_given_to_the_outer_waters": 0, "hydrogen_bonds_taken_from_them": 8, "ωB97M-V_charge_on_them_e": -0.53, "B3LYP-D4_bonds_to_the_centre_Å": {"O on N of C₂H₃NO₂": [2.017], "carbonyl O of C₂H₃NO₂": [2.202], "O": [1.736, 1.759, 1.759]}, "ωB97M-V_chemical_potential_less_that_with_no_outer_waters_kJ_per_mol": -14.1}], "the_first_cluster's_B3LYP-D4_atoms_Å": "Mo 0.000 0.000 0.000; C -1.369 -2.320 -3.538; C -0.785 -1.821 -2.256; O -0.916 -0.574 -1.919; N -0.133 -2.632 -1.471; O 0.334 -1.960 -0.337; H -2.451 -2.116 -3.558; H -0.915 -1.782 -4.384; H -1.197 -3.398 -3.656; O 0.887 -0.221 1.476; O 0.868 1.266 -0.860; O -1.571 0.603 0.513; O -4.287 -2.150 -0.938; H -4.166 -1.165 -0.908; H -3.885 -2.424 -1.776; O -2.926 -0.904 2.431; H -2.441 -0.333 1.796; H -2.869 -1.793 2.030; O -2.544 1.143 -3.177; H -1.939 0.440 -2.823; H -2.745 0.885 -4.089; O 1.084 3.646 0.697; H 1.098 2.804 0.197; H 0.265 4.082 0.378; O -2.961 -3.472 1.095; H -2.316 -4.041 0.618; H -3.445 -3.000 0.375; O -0.895 -3.663 3.274; H -0.145 -3.770 2.645; H -1.659 -3.518 2.689; O -1.303 4.647 -0.465; H -1.108 4.089 -1.263; H -1.242 5.562 -0.778; O 1.085 -4.006 1.307; H 0.905 -3.193 0.775; H 0.548 -4.677 0.845; O -1.082 -4.983 -0.332; H -0.767 -4.230 -0.896; H -1.401 -5.658 -0.950; O -0.564 2.993 -2.498; H -0.024 2.369 -1.959; H -1.303 2.438 -2.833; O -3.956 0.560 -0.812; H -3.677 0.820 -1.715; H -3.116 0.618 -0.295; O 1.976 -4.366 -2.212; H 2.299 -4.651 -1.343; H 1.207 -3.784 -2.000"}], "run_times": ["a search by a learned potential (OrbMol-v2, with a cheap continuum), with single points by B3LYP-D4 in C-PCM water in PySCF, 3 runs (3 to 14 atoms): 18 to 59 s each on 8 vCPUs (AMD EPYC).", "relaxation of the likeliest forms by B3LYP-D4 in C-PCM water, in PySCF, 4 runs (3 to 10 atoms): 17 to 96 s each on 4 vCPUs (AMD EPYC).", "a search by a learned potential (OrbMol-v2, with a cheap continuum), with single points and forces by B3LYP-D4 in C-PCM water in PySCF, 2 runs (14 to 21 atoms): 142 to 638 s each on 8 vCPUs (AMD EPYC, Intel Xeon).", "relaxation of the likeliest forms by B3LYP-D4 in C-PCM water, in PySCF, 4 runs (11 to 18 atoms): 102 to 640 s each on 8 vCPUs (AMD EPYC).", "a search by a learned potential (OrbMol-v2, with a cheap continuum and a closed-shell stand-in for the centre), with single points by B3LYP-D4 in C-PCM water in PySCF (11 atoms): 65 s on 8 vCPUs (AMD EPYC).", "a search by a learned potential (OrbMol-v2, with a cheap continuum and a closed-shell stand-in for the centre), with single points and forces by B3LYP-D4 in C-PCM water in PySCF, 2 runs (14 to 21 atoms): 167 to 574 s each on 8 vCPUs (AMD EPYC).", "vibrations by B3LYP-D4 in C-PCM water, in PySCF, 3 runs (3 to 10 atoms): 5 to 99 s each on 4 vCPUs (AMD EPYC).", "def2-TZVPD single points in PySCF, in four functionals in SMD water, and in ωB97M-V also in C-PCM and a vacuum, 8 runs (3 to 15 atoms): 11 to 482 s each on 4 vCPUs (AMD EPYC).", "a search for forms with more bound waters by a learned potential (OrbMol-v2, with a cheap continuum), with single points by B3LYP-D4 in C-PCM water in PySCF, 2 runs (11 to 18 atoms): 34 to 64 s each on 8 vCPUs (AMD EPYC).", "a search of outer waters by a learned potential (OrbMol-v2, with a cheap continuum), 7 runs (41 to 48 atoms): 584 to 1,027 s each on 32 vCPUs (AMD EPYC, Intel Xeon).", "relaxation with outer waters by B3LYP-D4 in C-PCM water, in PySCF, 11 runs (41 to 48 atoms): 311 to 1,700 s each on 16 vCPUs (AMD EPYC, Intel Xeon).", "a search of outer waters by a learned potential (OrbMol-v2, with a cheap continuum), with a closed-shell stand-in for the centre, 4 runs (41 to 48 atoms): 423 to 594 s each on 32 vCPUs (Intel Xeon).", "vibrations with outer waters by B3LYP-D4 in C-PCM water, in PySCF, 8 runs (41 to 48 atoms): 1,362 to 1,826 s each on 32 vCPUs (AMD EPYC).", "def2-TZVPD single points in PySCF, in three functionals in SMD water, 7 runs (41 to 48 atoms): 561 to 1,568 s each on 16 vCPUs (AMD EPYC, Intel Xeon).", "vibrations by B3LYP-D4 in C-PCM water, in PySCF (12 atoms): 150 s on 16 vCPUs (AMD EPYC)."]}